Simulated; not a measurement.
{"formula": "Ti2Cr3Si", "space_group": "R-3m", "property": "electric field gradients and quadrupole couplings", "method": {"name": "r²SCAN", "program": "dft", "known_error": "In our tests on 74 crystals, 83 quadrupole couplings of various elements lay typically 10% from the measured ones, and within 25% four times in five, though small ones can be far off."}, "notes": ["The gradients are for atoms at rest. Vzz is the tensor's principal value of largest size. A coupling is the size of eQVzz/h, for the isotope's tabulated quadrupole moment Q (Stone, IAEA, INDC(NDS)-0833, 2021).", "The remaining notes are on the crystal's structure and ground state.", "r²SCAN puts the magnetic metals Cr, Fe and Co too low in energy beside many of their compounds, so one that has been made can seem unstable, most of all where that element is among its competing phases."], "caution": "Some of these results are doubtful; see the notes after them.", "values": {"sites": {"Ti": {"Vzz_1e21_V_per_m2": -1.47, "asymmetry": 0.0, "Vzz_axis": "along c (towards a neighbouring Ti)", "isotope": "49Ti", "quadrupole_coupling_size_MHz": 8.79, "highest_NQR_line_MHz": 1.88}, "Cr": {"Vzz_1e21_V_per_m2": 2.94, "asymmetry": 0.32, "isotope": "53Cr", "quadrupole_coupling_size_MHz": 10.6, "highest_NQR_line_MHz": 5.42}, "Si": {"Vzz_1e21_V_per_m2": -3.25, "asymmetry": 0.0}}}, "structure": {"cell": {"a": 4.744, "c": 12.212}, "sites": [["Ti", "6c", 0, 0, 0.3775], ["Cr", "9d", 0.5, 0, 0.5], ["Si", "3a", 0, 0, 0]], "relaxed_in": "r²SCAN", "starting_structure": "a calculated one from the Alexandria database"}, "ground_state": {"method": "r²SCAN", "program": "dft", "energy_above_hull_meV_per_atom": 168, "magnetic_order": "none"}, "notes_on_the_results": {"notes": ["At Cr and Si, a coarser mesh of k-points may change the gradient by up to a quarter, or by 0.04 × 10²¹ V/m² where it is small.", "The remaining notes are on the crystal's structure and ground state.", "Another structure of this formula, one from the Materials Project in space group P6_3/mmc, lies 27 meV per atom below the crystal."]}, "run_times": {"this_property": ["r²SCAN single point with electric field gradients (6 atoms, 17×17×17 k-mesh): 10 s on 16 vCPUs (AMD EPYC).", "r²SCAN single point with electric field gradients (6 atoms, 2,646 k-points): 19 s on 4 vCPUs (AMD EPYC).", "Together these used 3.9 vCPU-minutes."]}}